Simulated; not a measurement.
{"formula": "C7H10CuO10", "space_group": "P-1", "property": "band gap", "method": {"name": "HSE06, without phonons or spin–orbit coupling", "program": "dft", "known_error": "In our tests on nine magnetic oxides of copper, HSE06's gap was always wider than the measured one, by 1.4 eV on average."}, "notes": ["The least direct gap is taken within one spin.", "Excitations within a partly filled d shell can absorb light far below this gap.", "Coordinates of k are in the reciprocal axes of the conventional cell.", "The remaining notes are on the crystal's structure and ground state.", "r²SCAN binds monovalent Cu in oxides too weakly against divalent Cu and the metal, by about 0.1 eV for each Cu atom in our test against measurement. So it makes Cu₂O unstable against CuO and Cu, though the real one is stable.", "r²SCAN+rVV10 can choose the wrong magnetic order, or give one to a crystal that really has none."], "caution": "The crystal's structure or ground state is in some doubt; see the notes after the results.", "values": {"band_gap_eV": 4.17, "gap_type": "indirect", "valence_top_at": "zone-boundary point k = (0, 0.5, 0)", "conduction_bottom_at": "zone-boundary point k = (0.5, −0.5, 0)", "least_direct_gap_eV": 4.29, "least_direct_gap_at": "zone-boundary point k = (0.5, 0, 0)", "sizes_of_the_largest_moments_within_atomic_spheres_μB": {"Cu": 0.8}}, "structure": {"cell": {"a": 4.849, "b": 9.823, "c": 10.321, "alpha": 94.31, "beta": 96.29, "gamma": 97.49}, "sites": [["Cu", "1a", 0, 0, 0], ["Cu", "1f", 0.5, 0, 0.5], ["H", "2i", 0.049, 0.2103, 0.1901], ["H", "2i", 0.0943, 0.0552, 0.6247], ["H", "2i", 0.1574, 0.4524, 0.3759], ["H", "2i", 0.2039, 0.928, 0.691], ["H", "2i", 0.2443, 0.9231, 0.2051], ["H", "2i", 0.2345, 0.5439, 0.9066], ["H", "2i", 0.2327, 0.22, 0.4885], ["H", "2i", 0.2774, 0.7941, 0.8312], ["H", "2i", 0.4091, 0.2127, 0.3673], ["H", "2i", 0.4584, 0.9268, 0.1033], ["C", "2i", 0.1245, 0.7292, 0.3717], ["C", "2i", 0.1935, 0.2684, 0.9263], ["C", "2i", 0.2942, 0.5021, 0.3117], ["C", "2i", 0.3045, 0.6396, 0.3041], ["C", "2i", 0.3684, 0.4953, 0.8452], ["C", "2i", 0.3712, 0.3577, 0.8452], ["C", "2i", 0.4563, 0.4252, 0.2328], ["O", "2i", 0.0241, 0.3227, 0.5492], ["O", "2i", 0.01, 0.3208, 0.9766], ["O", "2i", 0.1275, 0.8514, 0.8185], ["O", "2i", 0.1343, 0.851, 0.3376], ["O", "2i", 0.2215, 0.9843, 0.6154], ["O", "2i", 0.2518, 0.1452, 0.9334], ["O", "2i", 0.3075, 0.9752, 0.133], ["O", "2i", 0.3865, 0.1763, 0.4525], ["O", "2i", 0.443, 0.2955, 0.2291], ["O", "2i", 0.4691, 0.7098, 0.228]], "relaxed_in": "r²SCAN+rVV10", "starting_structure": "a measured one from the Crystallography Open Database"}, "ground_state": {"method": "r²SCAN+rVV10", "program": "dft", "energy_above_hull_meV_per_atom": 136, "band_gap_eV": 1.7, "magnetic_order": "ferromagnetic", "kind_of_order_is_decided_in_this_method": false}, "notes_on_the_results": {"notes": ["Both edges belong to the majority spin.", "The remaining notes are on the crystal's structure and ground state.", "Its volume ends 5% smaller than in the measured structure from which it began. The calculation leaves out thermal and zero-point expansion.", "The magnetic order is undecided, since the lowest states are too close to rank with confidence."]}, "run_times": {"this_property": ["HSE06 single point with band energies (56 atoms, 20 k-points, bands at 6 k-points, spin-polarised): 48 s on 32 vCPUs (Intel Xeon)."]}}